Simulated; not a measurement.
{"formula": "RbBaCrH6", "space_group": "F-43m", "property": "altermagnetism and spin splitting", "method": {"name": "r²SCAN", "program": "dft", "known_error": "Its classing of a given order agreed with a second analysis for all 137 antiferromagnets in our tests, so it is as sure as the calculated order and structure."}, "notes": ["The remaining notes are on the crystal's structure and ground state.", "r²SCAN can choose the wrong magnetic order, or give one to a crystal that really has none."], "caution": "The crystal's structure or ground state is in some doubt; see the notes after the results.", "values": {"is_altermagnet": false, "largest_spin_moment_within_a_sphere_μB": 2.12}, "structure": {"cell": {"a": 8.179}, "sites": [["Rb", "4a", 0, 0, 0], ["Ba", "4b", 0.5, 0.5, 0.5], ["Cr", "4c", 0.25, 0.25, 0.25], ["H", "24g", 0.0379, 0.25, 0.25]], "relaxed_in": "r²SCAN", "starting_structure": "a calculated one, made by putting other elements into a structure from the Materials Project or the Crystallography Open Database and relaxing it with the learned potential PET-OMat"}, "ground_state": {"method": "r²SCAN", "program": "dft", "energy_above_hull_meV_per_atom": 0, "magnetic_order": "antiferromagnetic"}, "notes_on_the_results": {"notes": ["In the calculated order, spins are opposed in 2/3 of the Cr–Cr pairs at 5.78 Å and in none at 8.18 Å. The real crystal's pattern can be another.", "It isn't an altermagnet, since a translation takes one spin's atoms to the other's, which makes the two spins' bands the same at every k-point. None of the orders that were searched is one.", "The remaining notes are on the crystal's structure and ground state.", "Without a U, the gap in r²SCAN of a compound with moments on an open d shell can be several times too narrow."]}}